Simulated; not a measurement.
{"formula": "NpPd3", "space_group": "Pm-3m", "property": "surface energy and work function", "of": {"face": "(1 0 0)", "terminations": ["NpPd, with 2 Pd at 2.06 Å beneath it as cut", "2 Pd, with NpPd at 2.06 Å beneath it as cut"]}, "method": {"name": "r²SCAN on a slab", "program": "dft", "known_error": "In our r²SCAN tests on four faces of Fe and Ni, work functions were 0.25 to 1.0 eV too low, and Fe's mean surface energy matched measurement; other magnets' are untested."}, "notes": ["The slab was started in the crystal's magnetic order, and no other was tried at the face.", "Its f electrons can settle in other orbitals than the crystal's, which isn't checked directly. In our tests that moved a metal's surface energy by about 0.1 J/m², and made an oxide's far too high.", "The surface stress is rough: in our test on one face of a metal, it went from 0.8 to 1.9 N/m with the mesh and the thickness.", "The moments are sizes, for each element's outermost atoms, however deep those lie. Each is within a sphere whose radius is about 0.4 of its atom's shortest bond, so a change in that bond at the face changes the value by that alone.", "The cut breaks 23.5 Np–Pd (2.92 Å) and 23.5 Pd–Pd (2.92 Å) bonds per nm², for the two new faces together.", "The slab's two sides differ, so its energy and stress are their means, and any pair of numbers is in the order of the terminations.", "The slab is bare and stoichiometric. A learned potential (PET-OMat) chose its cut and starting positions, from which r²SCAN relaxed it, with its middle held. A reconstruction may have been missed, and no other thickness was tried.", "The values leave out spin–orbit coupling.", "The remaining notes are on the crystal's structure and ground state.", "A partly filled 5f shell has several states in r²SCAN, and a calculation can end in one that is up to 0.1 eV per atom above the lowest, with another gap and another ranking of the magnetic orders. In our tests, r²SCAN's volumes for metals with moments on uranium, plutonium or americium ran from 6% too small to 15% too large.", "The ground state's moments on neptunium are the spins alone, without the orbital moments that spin–orbit coupling brings. The real moments on neptunium, and their order, may be quite different, and in many such metals they vanish.", "DFT can miss strong correlation in the 5f bands of neptunium, so the real states at the Fermi level may be quite different.", "r²SCAN can give a metal moments that are too large, or that the real one lacks, and can choose the wrong order."], "caution": "Some of these results are doubtful; see the notes after them.", "values": {"mean_surface_energy_J_per_m2": 1.64, "work_function_eV": [3.27, 4.64], "mean_tensile_surface_stress_averaged_over_directions_N_per_m": 0.8, "outer_atoms_move_out_from_slab_middle_A": [{"Np": 0.13, "Pd": -0.18}, {"Pd": -0.1}], "moment_within_spheres_of_topmost_atoms_μB": [{"Np": 3.72}, {"Np": 3.24}], "their_moment_within_spheres_in_the_crystal_μB": [{"Np": 3.23}, {"Np": 3.23}]}, "structure": {"cell": {"a": 4.126}, "sites": [["Np", "1a", 0, 0, 0], ["Pd", "3c", 0, 0.5, 0.5]], "relaxed_in": "r²SCAN", "starting_structure": "a measured one from the Crystallography Open Database", "slab": {"atoms": 24, "thickness_A": 12.4, "surface_cell": {"a": 5.83, "b": 5.83, "gamma": 90.0}}}, "ground_state": {"method": "r²SCAN", "program": "dft", "energy_above_hull_meV_per_atom": 0, "magnetic_order": "antiferromagnetic"}, "notes_on_the_results": {"notes": ["The final run leaves forces of up to 0.27 eV/Å, so the slab isn't fully relaxed.", "The final run lies 0.03 J/m² above the end of the relaxation, so it may be in another state of its spins or orbitals, in which the atoms weren't relaxed.", "The remaining notes are on the crystal's structure and ground state.", "Spin–orbit coupling takes the ground state's density of states at the Fermi level from 0.41 to 1.03 per eV per atom. So large a change may come from a sharp peak, and is then unreliable."]}, "run_times": {"this_property": ["The learned potential PET-OMat, first guess at the structure, which DFT may not use (8 atoms): 14 s on 4 vCPUs (Intel Xeon).", "The learned potential PET-OMat, screening and relaxations of candidate slabs, 3 runs (at most 96 atoms): from 34 s (1 face) to 88 s (8 faces) on 16 vCPUs (AMD EPYC), summing to 2.6 min.", "r²SCAN relaxation in a fixed cell (24 atoms, 49 k-points, spin-polarised, cell with vacuum, 4 steps): 37 min on 4 vCPUs (Intel Xeon Platinum 8259CL).", "r²SCAN relaxation in a fixed cell, 2 runs (spin-polarised, cell with vacuum): 6.5 min (24 atoms, 49 k-points, 3 steps) and 31 min (32 atoms, 35 k-points, 4 steps) on 16 vCPUs (AMD EPYC).", "r²SCAN relaxation in a fixed cell (32 atoms, 35 k-points, spin-polarised, cell with vacuum, 4 steps): 66 min on 32 vCPUs (AMD EPYC).", "r²SCAN single point, 4 runs (spin-polarised): from 66 s (8 atoms, 1,400 k-points) to 29 min (32 atoms, 70 k-points, cell with vacuum) on 16 vCPUs, summing to 40 min.", "r²SCAN single point, 2 runs (8 atoms, spin-polarised): 29 s (1,600 k-points) and 7.8 min (1,610 k-points) on one H100 GPU.", "r²SCAN single point (32 atoms, 70 k-points, spin-polarised, cell with vacuum): 48 min on 32 vCPUs (Intel Xeon).", "r²SCAN single point, with its SCF unconverged, 2 runs (spin-polarised): 16 min (8 atoms, 1,610 k-points) and 35 min (32 atoms, 70 k-points, cell with vacuum) on 16 vCPUs.", "r²SCAN relaxation in a fixed cell, with its SCF unconverged (32 atoms, 35 k-points, spin-polarised, cell with vacuum): 35 min on 16 vCPUs (AMD EPYC).", "Together these used 108 vCPU-hours and 8.3 min of an H100.", "These runs were for 4 cuts of its faces together."]}}